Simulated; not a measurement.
{"formula": "Y2ScIr4Ga3", "space_group": "P-4m2", "property": "relaxed structure and formation energy", "method": {"name": "r²SCAN", "program": "our DFT code", "known_error": "On alloys and other crystals with few anions or none in our tests, it missed measured formation enthalpies by 0.05 eV per atom and volumes by 1.5% on average. Its competing phases and elements may have used any of our builds. Put on one zero, their energies agreed within 0.13 meV per atom in nine of ten, but about one magnetic run in fifty ended in another state."}, "notes": ["A learned potential took the relaxation's first steps, and DFT finished it. No distortion of lower symmetry was looked for, except any that an order of spins or orbitals brings, so the crystal may be unstable against one.", "The values with spin–orbit coupling rest on a further run, with no atom moved. All the others leave it out. In our tests on six compounds, our DFT code and VASP differed by 0.01 eV per atom on average in the coupling's effect on the formation energy.", "The hull is built from a list of measured and predicted phases of these elements, in the same method. Most of those were relaxed by a learned potential and then loosely by DFT, which in a few left the potential's cell as it was.", "In our tests the cohesive energies of 22 transition metals missed by 0.4 eV per atom on average, and a compound carries its elements' errors in proportion.", "The states at the Fermi level are averaged over about 0.1 eV.", "A label such as Ir1 counts that element's sites, in the structure's order.", "Our list of phases has no other structure of this formula, so none was compared."], "values": {"formation_energy_eV_per_atom": -0.848, "energy_above_hull_meV_per_atom": 70, "cohesive_energy_eV_per_atom": 5.78, "band_gap_eV": 0.0, "states_at_fermi_level_per_eV_per_atom": 0.52, "unenhanced_sommerfeld_coefficient_mJ_per_K2_per_mol_of_atoms": 1.23, "density_g_per_cm3": 10.75, "volume_Å3_per_atom": 18.55, "magnetic_order": "none", "formation_energy_with_spin_orbit_eV_per_atom": -0.833, "band_gap_with_spin_orbit_eV": 0.0, "states_at_fermi_level_with_spin_orbit_per_eV_per_atom": 0.52, "dimensions_of_bonding": 3, "is_polar": false, "nearest_neighbours_Å": {"Ir–Ga": 2.46, "Sc–Ir": 2.62, "Y–Ga": 3.12}, "neighbours": {"Y": "6 Ga (4 at 3.12 and 2 at 3.63 Å), 8 Ir (4 at 3.19 and 4 at 3.23 Å) and 2 Sc at 3.63 Å", "Sc": "4 Ir at 2.62 Å, 4 Ga at 2.93 Å and 4 Y at 3.63 Å", "Ir1 and Ir2": "4 Ga at 2.47 Å, 4 Ir at 2.93 Å and 4 Y at 3.19 Å [distorted cuboctahedron]", "Ir3": "3 Ga (1 at 2.46 and 2 at 2.62 Å), 2 Sc at 2.62 Å and 4 Y at 3.23 Å", "Ga1": "4 Ir at 2.62 Å, 4 Sc at 2.93 Å and 4 Y at 3.63 Å", "Ga2": "5 Ir (1 at 2.46 and 4 at 2.47 Å) and 4 Y at 3.12 Å"}, "shortest_distances_of_other_pairs_Å": {"Ga–Ga": 3.97}, "lowest_mixture_of_other_formulas": [{"formula": "Y2Ir3Ga5", "space_group": "Ibam", "share_of_atoms": 0.5, "formation_energy_eV_per_atom": -0.843, "structure_is_from": "Alexandria"}, {"formula": "ScIr", "space_group": "Pm-3m", "share_of_atoms": 0.2, "formation_energy_eV_per_atom": -1.122, "structure_is_from": "the Materials Project"}, {"formula": "YIr2", "space_group": "Fd-3m", "share_of_atoms": 0.15, "formation_energy_eV_per_atom": -0.872, "structure_is_from": "the Materials Project"}, {"formula": "YIrGa", "space_group": "Pnma", "share_of_atoms": 0.15, "formation_energy_eV_per_atom": -0.944, "structure_is_from": "the Materials Project"}], "energy_above_that_mixture_meV_per_atom": 70}, "structure": {"cell": {"a": 4.137, "c": 10.84}, "sites": [["Y", "2g", 0, 0.5, 0.2756], ["Sc", "1a", 0, 0, 0], ["Ir", "1c", 0.5, 0.5, 0.5], ["Ir", "1d", 0, 0, 0.5], ["Ir", "2g", 0, 0.5, 0.8512], ["Ga", "1b", 0.5, 0.5, 0], ["Ga", "2g", 0, 0.5, 0.6238]], "relaxed_in": "r²SCAN", "before_relaxation": {"source": "a calculated one from the Alexandria database", "space_group": "P-4m2", "cell": {"a": 4.155, "c": 10.97}, "sites": [["Y", "2g", 0, 0.5, 0.2734], ["Sc", "1a", 0, 0, 0], ["Ir", "1c", 0.5, 0.5, 0.5], ["Ir", "1d", 0, 0, 0.5], ["Ir", "2g", 0, 0.5, 0.8508], ["Ga", "1b", 0.5, 0.5, 0], ["Ga", "2g", 0, 0.5, 0.6248]]}}, "notes_on_the_results": {"notes": ["The formation energy is relative to hcp Y (ferromagnetic in r²SCAN, unlike the real metal; the moments lower that metal by about 40 meV per Y atom), hcp Sc (ferromagnetic in r²SCAN, unlike the real metal; the moments lower that metal by about 40 meV per Sc atom), fcc Ir and α-Ga.", "No lower state came from starting with parallel spins."]}, "run_times": {"relaxation_and_ground_state": ["The learned potential PET-MAD, first guess at the structure, which DFT may not use (10 atoms): 11 s on 4 vCPUs (AMD EPYC).", "Our DFT code, r²SCAN single point, 5 runs (10 atoms): from 10 s (196 k-points, light settings) to 27 s (486 k-points) on 4 vCPUs, summing to 91 s.", "Our DFT code, r²SCAN relaxation (10 atoms, 196 k-points, 6 steps): 22 s on 4 vCPUs (AMD EPYC).", "Our DFT code, r²SCAN single point with band energies (10 atoms, 256 k-points, bands at 126 k-points): 11 s on 16 vCPUs (AMD EPYC).", "Our DFT code, r²SCAN single point with density of states (10 atoms, 147 k-points, 1,176-point k-mesh for the density of states): 23 s on 4 vCPUs (AMD EPYC).", "Our DFT code, r²SCAN+SOC single point with density of states (10 atoms, 147 k-points, 1,176-point k-mesh for the density of states): 33 s on 16 vCPUs (AMD EPYC).", "Together these used 22 vCPU-minutes."]}}